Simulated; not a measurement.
{"formula": "BaMgO2", "space_group": "P4/nmm", "property": "point defect", "of": {"defect": "Mg on Ba's site"}, "method": {"name": "HSE06 supercell at one k-point, with the atoms held where r²SCAN left them after a search in PBEsol, and corrected for its size", "program": "VASP 6.6.1, with our DFT code for the band gap and the permittivities, and pydefect 0.10.1 for the correction"}, "notes": ["Charges from +2 to −2 were calculated, in a supercell of 64 atoms whose images lie 11.1 Å apart. There, at one mean-value k-point, away from Γ, VASP relaxed 19 defect structures with PBEsol, and then, with r²SCAN, the best at each charge that the defect held. A relaxation stops, often at its first step in the second functional, once it is predicted to gain under 4 meV more in the first or 8 meV in the second, and that gain is counted. One that runs out of steps may have up to 50 meV left. The size correction (after Kumagai and Oba) uses a static permittivity of 19.3 to 19.4 by axis.", "An electron that might trap itself beside it wasn't sought.", "The remaining notes are on the crystal's structure and ground state.", "The gap in r²SCAN is typically 20 to 30% too narrow, by our tests."], "caution": "Some of these results are doubtful; see the notes after them.", "values": {"stable_charges": null, "transition_levels": null}, "structure": {"origin_choice": 2, "cell": {"a": 3.935, "c": 7.799}, "sites": [["Ba", "2c", 0.25, 0.25, 0.3227], ["Mg", "2c", 0.25, 0.25, 0.921], ["O", "2a", 0.75, 0.25, 0], ["O", "2c", 0.25, 0.25, 0.6609]], "relaxed_in": "r²SCAN", "starting_structure": "a calculated one from the Alexandria database"}, "ground_state": {"method": "r²SCAN", "program": "our DFT code", "energy_above_hull_meV_per_atom": 35, "magnetic_order": "none"}, "notes_on_the_results": {"notes": ["VASP then ran HSE06 on three of the defect's structures and on the perfect cell, with the atoms held. Those are the states that were stable in r²SCAN or might become so, and the hybrid hasn't tested any other charge. The valence-band top is the perfect cell's highest level, moved by r²SCAN's step from its k-point to the true top, and the gap of 4.2 eV is HSE06's by our DFT code.", "Its levels in HSE06 aren't settled, since the study in r²SCAN, with self-interaction taken out, traps a hole on it, and the hybrid binds it less than that study does, and by under 0.6 eV if at all, on a structure from that study.", "Counting from the valence-band top, the study from r²SCAN's energies, in the same gap, has (+1/0) at 0.74 eV. That study's energy at a charge of +1 isn't plain r²SCAN's, whose self-interaction tends to spread a carrier. The trapped hole's energy is taken from its orbital, as calculated in the same structure without that carrier. Not all of that study's levels are settled.", "These further numbers aren't settled. By HSE06's own states, at +1, 0 and −1, (+1/0) lies 0.31 eV above the valence-band top."], "on_the_method": {"known_error": "This sort of defect wasn't checked systematically, but donors' levels deeper than 0.1 eV were 0.3 eV from measured ones on average, and anion vacancies' 0.5 eV."}}, "run_times": {"this_property": ["Our DFT code, r²SCAN single point (8 atoms, 64 k-points): 3 s on 4 vCPUs (AMD EPYC).", "Our DFT code, HSE06 single point with band energies (8 atoms, 75 k-points, bands at 3 k-points): 34 s on 16 vCPUs (Intel Xeon).", "Our DFT code, r²SCAN single point with band energies (8 atoms, 144 k-points, bands at 4 k-points): 4 s on 4 vCPUs (AMD EPYC).", "Our DFT code, r²SCAN DFPT Γ-point phonons, permittivity and Born charges with their ground state (8 atoms, 64 k-points, further k-points of its own for the field's response): 36 s on 4 vCPUs (AMD EPYC).", "pydefect, finite-size charge corrections, 33 runs: 1 to 3 s each on 4 vCPUs, summing to 71 s.", "Its runs, timed or not, include those on the perfect crystal, and the semilocal search for the defect's structures."]}}